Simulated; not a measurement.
{"material": "amorphous SiO₂/largely crystalline HfO₂ with an oxide layer of Tl", "family": "dipole layers between amorphous silica and largely crystalline hafnia", "design": {"dopant": "Tl", "codopant": null, "share": 50}, "added_cations_1e14_per_cm2": {"Tl": 7.26}, "method": "Learned potentials made this structure. NEP89 quenched the two films, and PET-MAD relaxed them, and then, with every mass set to 25 u, melted the middle of the stack at 5000 K, held it at 3200 K for 4.5 ps, cooled it to 1400 K in 9 ps and then to 100 K, and relaxed it. r²SCAN at 500 eV (PAW, Γ point, dipole correction) then relaxed it for up to 12 steps, towards 0.12 eV/Å. Atoms tagged 0 stayed where the potentials put them, and those tagged 2 moved as one body. The undoped stacks' and crystalline oxides' values were calculated beforehand in the DFT code, with the same PAW files. A threshold shift is the vacuum step of a blank, which is the same stack with a layer of HfO₂, less this stack's.", "check_against_measurements": "This method missed its check: for six elements, differences between mean shifts were 0.32 V off, where 0.25 was allowed and predicting no change gives 0.44. That supports a large change's direction, and not its size. The other quantities are unchecked. No measured shift was compared for Tl.", "limits": "There is no silicon channel, gate metal or fixed charge, and the layer was put at the interface by hand. The potentials have no explicit long-range electrostatics. PET-MAD's energies favour large dipoles more than r²SCAN's do, so it probably exaggerates differences between layers. The slab's free faces can set its gap. The melt's height is fixed by an assumed volume for each oxide, which the added thickness mostly repeats.", "note": "This is one small glass. Its step scatters from glass to glass by 0.6 to 1.2 V, depending on the layer, so only the mean of many is a prediction. A state's shares are as the DFT code divides it among the atoms, and another division would give other shares.", "zero_of_the_shifts": "The blank only adds HfO₂ to HfO₂, which should shift nothing, yet its vacuum step lies 0.26 ± 0.05 V from that of the stack with no layer, for an unknown cause. So the zero of these shifts is unsure by about that much, and those from the blank were mostly more negative than the measured ones.", "threshold_shift_of_all_cells_V": {"mean": -1.111, "standard_error": 0.082, "cells": 122, "mean_from_the_stack_with_no_layer": -0.859}, "r2SCAN": {"vacuum_step_hafnia_less_silica_eV": -0.537, "slab_gap_eV": 2.68, "highest_filled_state_shares": {"O": 0.6, "Si": 0.02, "Hf": 0.03, "Tl": 0.35}, "lowest_empty_state_shares": {"O": 0.28, "Si": 0.0, "Hf": 0.06, "Tl": 0.65}, "threshold_shift_V": -1.293, "largest_force_left_eV_per_angstrom": 0.1, "dopants": {"Tl": {"effective_coordination_number": 3.0, "oxygen_bond_angstrom": 2.589, "share_of_its_oxygens_on_Si": 0.47, "share_of_its_oxygens_on_Hf": 0.53}}, "Si_O_Si_bridges": 46, "oxygens_on_one_Si": 4, "O_O_bonds": 0}, "structure_from_the_learned_potentials": {"cell_angstrom": [10.5, 10.5, 29.0], "elements": "O O Si O O Si O O O O Si Si O Si O O Si Si Si O Si O O O Si Si O O O O Si Si O O O O Si O O O O O Si O Si Si O Si O O O O Si O O O O O O O O Si O Si Si Si O O Si O O O O O Hf O O O O O O Hf Hf Hf Hf O Hf Hf O O O O O O O Hf O Hf O O O O O O Hf O Hf Hf O O Hf O Hf O O O O O Hf Hf Hf O O Hf O O O Hf O O O Hf Hf O O Hf O O O O Hf Hf O O Tl O Tl Tl Tl O Tl Tl Tl O Tl O", "tags": "100111001101111001110010100101000110100000010100001100010110011111110101211221212111122111112222212112211222112221221111111122221112212212112222111111111111", "positions_angstrom": [[9.897, 5.8, 10.831], [4.109, 6.675, 7.284], [1.584, 4.051, 7.807], [9.381, 0.274, 11.677], [0.36, 3.455, 11.285], [1.747, 4.256, 10.962], [2.352, 7.379, 5.53], [8.678, 5.124, 7.424], [3.747, 2.115, 9.681], [8.83, 3.613, 9.546], [1.629, 8.667, 6.251], [3.438, 6.146, 12.124], [0.478, 7.859, 12.627], [1.19, 9.328, 9.161], [8.931, 8.196, 11.088], [1.655, 8.47, 7.877], [7.398, 9.168, 8.34], [1.854, 8.524, 11.972], [9.07, 9.721, 10.541], [2.903, 3.419, 11.704], [3.836, 0.393, 6.108], [2.869, 3.189, 7.339], [8.724, 6.436, 13.012], [0.127, 3.354, 7.642], [7.596, 5.24, 12.671], [7.943, 5.652, 6.06], [7.91, 9.407, 5.24], [10.151, 9.712, 9.322], [6.96, 10.434, 7.42], [1.614, 8.38, 10.396], [5.672, 6.67, 7.703], [6.789, 10.482, 5.799], [5.194, 10.15, 5.558], [1.922, 0.264, 9.203], [2.409, 10.05, 12.323], [5.534, 3.272, 6.465], [9.715, 7.066, 11.869], [0.074, 8.82, 5.763], [6.182, 8.06, 8.399], [6.534, 6.389, 6.372], [7.602, 4.289, 5.187], [2.514, 9.981, 5.857], [3.943, 3.288, 6.109], [4.185, 10.124, 10.329], [9.007, 8.393, 5.966], [4.089, 10.333, 11.974], [3.984, 0.674, 7.714], [2.973, 6.073, 6.278], [8.116, 2.613, 7.09], [3.692, 1.853, 5.355], [4.291, 6.011, 10.723], [1.832, 4.379, 9.378], [9.042, 3.619, 7.938], [3.614, 4.779, 5.455], [7.008, 1.477, 5.154], [6.833, 5.762, 11.3], [8.846, 6.849, 5.413], [3.143, 7.708, 12.45], [1.911, 5.656, 11.736], [8.65, 8.45, 7.564], [5.913, 5.393, 8.671], [3.495, 0.605, 9.218], [8.48, 3.955, 12.138], [9.471, 4.215, 10.895], [4.191, 2.672, 11.102], [5.644, 5.216, 10.316], [4.138, 5.612, 13.423], [5.446, 3.655, 10.808], [7.038, 2.917, 5.924], [7.647, 9.855, 9.769], [1.665, 5.462, 7.029], [4.364, 1.463, 12.16], [0.483, 5.998, 23.839], [10.46, 2.38, 16.423], [2.566, 4.253, 19.753], [8.123, 7.74, 21.83], [5.403, 0.744, 22.026], [3.739, 4.095, 18.189], [8.168, 2.488, 23.785], [4.06, 9.517, 20.193], [0.478, 2.499, 23.844], [2.721, 7.776, 19.666], [0.069, 9.436, 18.394], [0.02, 6.161, 18.757], [5.121, 5.789, 18.1], [0.476, 9.501, 23.846], [6.875, 4.239, 23.412], [7.964, 7.852, 19.732], [9.324, 9.475, 20.071], [7.881, 1.587, 15.069], [4.659, 6.041, 16.257], [10.344, 9.636, 16.231], [8.123, 4.237, 21.827], [8.167, 9.485, 23.791], [5.402, 4.244, 22.022], [1.625, 7.75, 23.416], [0.153, 0.746, 22.028], [5.304, 9.501, 18.617], [2.873, 7.756, 21.83], [3.988, 2.476, 20.18], [9.349, 2.273, 20.084], [8.123, 0.736, 21.832], [5.402, 7.747, 22.024], [6.399, 0.702, 18.066], [9.323, 0.875, 16.073], [0.15, 7.749, 22.03], [4.287, 2.495, 22.311], [6.874, 7.74, 23.415], [5.121, 9.613, 12.899], [6.274, 4.171, 17.884], [1.623, 0.749, 23.42], [8.172, 5.984, 23.785], [9.538, 2.494, 22.314], [6.604, 2.366, 20.017], [5.726, 2.492, 23.839], [2.919, 9.501, 23.79], [6.377, 7.441, 18.556], [1.541, 2.494, 19.894], [5.322, 2.484, 18.597], [2.635, 0.734, 19.734], [0.058, 2.392, 18.521], [3.942, 0.705, 18.179], [3.904, 8.071, 18.043], [7.811, 0.87, 19.733], [2.874, 4.247, 21.826], [2.924, 5.999, 23.78], [2.921, 2.502, 23.788], [9.54, 5.993, 22.313], [1.226, 7.686, 18.107], [0.636, 4.342, 18.29], [4.061, 6.024, 20.004], [9.536, 9.496, 22.317], [6.872, 0.739, 23.417], [6.774, 9.544, 19.989], [5.73, 5.993, 23.836], [4.291, 5.996, 22.308], [9.148, 6.154, 20.149], [0.152, 4.244, 22.028], [1.523, 6.067, 20.044], [1.541, 9.455, 19.883], [1.628, 4.247, 23.414], [4.286, 9.496, 22.315], [5.725, 9.492, 23.843], [2.873, 0.753, 21.833], [2.86, 7.325, 15.69], [1.211, 0.704, 18.168], [9.837, 7.41, 15.474], [5.886, 7.688, 14.134], [0.428, 1.372, 12.98], [9.211, 7.758, 18.112], [8.105, 4.084, 15.954], [2.59, 0.8, 15.979], [4.67, 3.924, 14.908], [6.81, 4.88, 13.98], [7.114, 1.218, 12.759], [9.102, 0.707, 18.056]]}, "structure_after_r2SCAN": {"cell_angstrom": [10.5, 10.5, 29.0], "elements": "O O Si O O Si O O O O Si Si O Si O O Si Si Si O Si O O O Si Si O O O O Si Si O O O O Si O O O O O Si O Si Si O Si O O O O Si O O O O O O O O Si O Si Si Si O O Si O O O O O Hf O O O O O O Hf Hf Hf Hf O Hf Hf O O O O O O O Hf O Hf O O O O O O Hf O Hf Hf O O Hf O Hf O O O O O Hf Hf Hf O O Hf O O O Hf O O O Hf Hf O O Hf O O O O Hf Hf O O Tl O Tl Tl Tl O Tl Tl Tl O Tl O", "tags": "100111001101111001110010100101000110100000010100001100010110011111110101211221212111122111112222212112211222112221221111111122221112212212112222111111111111", "positions_angstrom": [[9.98, 5.783, 10.837], [4.109, 6.675, 7.284], [1.584, 4.051, 7.807], [9.377, 0.278, 11.673], [0.416, 3.42, 11.277], [1.807, 4.223, 10.966], [2.352, 7.379, 5.53], [8.678, 5.124, 7.424], [3.832, 2.098, 9.677], [8.861, 3.623, 9.55], [1.629, 8.667, 6.251], [3.494, 6.121, 12.155], [0.555, 7.852, 12.641], [1.204, 9.349, 9.159], [9.059, 8.192, 11.03], [1.655, 8.47, 7.877], [7.398, 9.168, 8.34], [1.92, 8.523, 11.961], [9.107, 9.732, 10.521], [2.974, 3.379, 11.683], [3.836, 0.393, 6.108], [2.869, 3.189, 7.339], [8.79, 6.459, 12.997], [0.127, 3.354, 7.642], [7.676, 5.253, 12.658], [7.943, 5.652, 6.06], [7.91, 9.407, 5.24], [10.174, 9.787, 9.288], [6.96, 10.434, 7.42], [1.6, 8.398, 10.396], [5.672, 6.67, 7.703], [6.789, 10.482, 5.799], [5.194, 10.15, 5.558], [1.97, 0.266, 9.23], [2.49, 10.038, 12.313], [5.534, 3.272, 6.465], [9.796, 7.067, 11.86], [0.074, 8.82, 5.763], [6.182, 8.06, 8.399], [6.534, 6.389, 6.372], [7.602, 4.289, 5.187], [2.514, 9.981, 5.857], [3.943, 3.288, 6.109], [4.249, 10.099, 10.318], [9.007, 8.393, 5.966], [4.167, 10.308, 11.968], [3.984, 0.674, 7.714], [2.973, 6.073, 6.278], [8.116, 2.613, 7.09], [3.692, 1.853, 5.355], [4.341, 5.96, 10.753], [1.857, 4.375, 9.378], [9.042, 3.619, 7.938], [3.614, 4.779, 5.455], [7.008, 1.477, 5.154], [6.908, 5.753, 11.276], [8.846, 6.849, 5.413], [3.211, 7.695, 12.383], [1.972, 5.602, 11.778], [8.65, 8.45, 7.564], [5.913, 5.393, 8.671], [3.546, 0.592, 9.232], [8.556, 3.956, 12.15], [9.536, 4.204, 10.896], [4.279, 2.647, 11.1], [5.701, 5.198, 10.322], [4.198, 5.625, 13.469], [5.53, 3.634, 10.808], [7.038, 2.917, 5.924], [7.665, 9.826, 9.775], [1.665, 5.462, 7.029], [4.47, 1.434, 12.145], [0.992, 5.823, 24.001], [10.818, 2.243, 16.6], [3.059, 4.076, 19.924], [8.632, 7.564, 21.992], [5.911, 0.569, 22.187], [4.241, 3.914, 18.362], [8.676, 2.313, 23.946], [4.572, 9.337, 20.353], [0.986, 2.323, 24.006], [3.234, 7.605, 19.835], [0.571, 9.264, 18.559], [0.542, 5.985, 18.917], [5.604, 5.599, 18.233], [0.984, 9.326, 24.007], [7.384, 4.064, 23.574], [8.483, 7.667, 19.89], [9.839, 9.282, 20.236], [8.358, 1.244, 15.106], [5.019, 5.878, 16.417], [10.842, 9.483, 16.363], [8.632, 4.062, 21.988], [8.676, 9.31, 23.952], [5.911, 4.069, 22.184], [2.134, 7.574, 23.578], [0.661, 0.571, 22.19], [5.823, 9.327, 18.783], [3.382, 7.58, 21.991], [4.488, 2.301, 20.338], [9.845, 2.091, 20.242], [8.632, 0.561, 21.994], [5.911, 7.572, 22.186], [6.915, 0.537, 18.214], [9.76, 0.679, 16.252], [0.659, 7.574, 22.191], [4.796, 2.32, 22.473], [7.382, 7.565, 23.577], [5.199, 9.579, 12.888], [6.767, 3.992, 17.971], [2.132, 0.574, 23.581], [8.681, 5.808, 23.947], [10.047, 2.318, 22.475], [7.107, 2.204, 20.163], [6.235, 2.317, 24.001], [3.427, 9.325, 23.951], [6.886, 7.228, 18.729], [2.038, 2.321, 20.048], [5.829, 2.313, 18.749], [3.14, 0.572, 19.891], [0.545, 2.219, 18.683], [4.449, 0.531, 18.34], [4.424, 7.91, 18.203], [8.308, 0.697, 19.906], [3.382, 4.072, 21.988], [3.432, 5.824, 23.942], [3.43, 2.327, 23.95], [10.049, 5.818, 22.475], [1.755, 7.51, 18.247], [1.151, 4.168, 18.463], [4.567, 5.853, 20.144], [10.045, 9.321, 22.478], [7.381, 0.564, 23.578], [7.288, 9.362, 20.14], [6.238, 5.818, 23.998], [4.799, 5.821, 22.469], [9.678, 5.988, 20.311], [0.661, 4.069, 22.19], [2.028, 5.904, 20.212], [2.047, 9.284, 20.027], [2.137, 4.072, 23.576], [4.795, 9.321, 22.476], [6.234, 9.317, 24.004], [3.382, 0.578, 21.994], [3.36, 7.429, 15.976], [1.707, 0.543, 18.317], [10.467, 7.288, 15.531], [6.015, 7.633, 14.15], [0.435, 1.35, 13.031], [9.729, 7.582, 18.256], [8.393, 3.875, 15.853], [3.038, 0.694, 16.124], [4.837, 3.946, 14.95], [6.892, 4.906, 13.969], [7.206, 1.144, 12.928], [9.592, 0.485, 18.238]]}, "run_times": ["melt and quench of 2 cells with the learned potential PET-MAD, 64 runs (156 atoms): 1,839 to 5,260 s each on 4 vCPUs (AMD EPYC, Intel Xeon).", "r²SCAN relaxation, 122 runs (156 atoms): 89 to 1,435 s each on 16 vCPUs (AMD EPYC, Intel Xeon).", "HSE06 single point, 4 runs (156 atoms): 441 to 870 s each on 16 vCPUs (AMD EPYC, Intel Xeon)."]}